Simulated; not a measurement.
{"molecule": "Cu(acac)", "what": "How (acetylacetonato)copper ionises, takes up an electron and breaks into ions, in the gas", "formula": "C5H7CuO2", "ligands": {"acac": "acetylacetonato"}, "about": "Each species is calculated as one molecule in vacuum, in its lowest form found. Molecules are chosen to fill series, and some have never been made.", "series": ["The ions of M(acac), in the gas", "The ions of CuX, in the gas", "Ions by the loss of acac from M(acac), in the gas", "Ions by the loss of X from CuX, in the gas"], "method": {"program": "PySCF 2.15.1, with density fitting. Our own code converges most of its orbitals, by direct minimisation, moves the atoms, and does some of its sums in a faster order.", "structures": "Relaxed in ωB97X-D3(BJ) and def2-TZVP (def2-SVP on C and H past 12 atoms), with core potentials beyond Kr, and with diffuse s and p functions for an anion. Differences of its forces gave the harmonic vibrations. Hirshfeld's charges and spins rest on spherical, spin-restricted Hartree–Fock atoms in their ground configurations, with fractional fillings.", "search": "A neutral's shapes, conformers and spins were searched with the learned potential OrbMol-v2, and then with DFT. Each ion was relaxed in its likely spins, first in def2-SVP, from the neutral's structure, from forms that the potential proposed and, with up to 8 atoms, from stretched and bent ones. It's the lowest form that any start reached, even if its bonds changed. Other isomers weren't searched for, and may lie lower.", "energies": "Differences of single points on those structures, with all electrons and scalar relativity (X2C), in x2c-TZVPPall with diffuse s, p and d functions (on H, x2c-TZVPall with a diffuse s). Each electronic state is the lowest found in ωB97X-D3(BJ), and the other methods start from it. Open shells are unrestricted, and so is a singlet where that was found to lower it. The main method is ωB97M-V, whose VV10 term is added after convergence, and B2GP-PLYP is a double hybrid. Each species has the spin that is lowest in ωB97M-V, unless all three other functionals put another lower. PBE0, and r²SCAN more so, tend to spread a hole or an extra electron too widely, which makes such ions too stable. An anion counts only if it holds its electron, in ωB97M-V and at its own structure, since the energy of one that doesn't depends on the basis.", "shared_terms": "Every method's value includes the same spin–orbit shift, from two-component X2C with Boettger's screening, in a split-valence basis, with 30% exact and 70% non-collinear Slater exchange, whose spin part is scaled where a transition metal's spin would otherwise change. In tests that scaling itself lowered a state by up to 0.14 eV (2% of an ionisation energy), and which states had it isn't recorded. The shift can also miss much of a degenerate level's lowering, which matters most in small radicals of heavy metals. Adiabatic values and thresholds are for 0 K, with the same unscaled zero-point energies. Vertical ones have none. An affinity is positive where the anion lies below the neutral.", "neutrals_whose_search_was_refined_in_PBE0-D3(BJ)_in_dft": ["Cu(acac)", "acac"]}, "checks_against_measurements": ["On 24 measured vertical ionisation energies of transition metals' compounds (d⁰ and d¹⁰ halides and oxides, metallocenes and two carbonyls), ωB97M-V is off by a mean of 0.22 eV (2.3%), which passes the limit of 5% that was set beforehand, as do its trends. It had no case like this one, so this counts as unchecked.", "On 23 measured adiabatic ionisation energies of transition metals' compounds (small oxides, carbonyls, Cp compounds and three monofluorides), ωB97M-V is off by a mean of 0.22 eV (2.9%), which passes the limit of 5% that was set beforehand, as do its trends. It had no case like this one, so this counts as unchecked.", "On 36 measured adiabatic electron affinities of transition metals' compounds (mostly oxides and carbonyls, with only two halides), ωB97M-V is off by a mean of 0.20 eV (9.8%), which passes the limit of 12% that was set beforehand, as do its trends. It had no case like this one, so this counts as unchecked.", "On 14 measured vertical detachment energies (two thirds of them of metal halides' closed-shell anions), ωB97M-V is off by a mean of 0.13 eV (2.7%), but that is too few to judge. It gave no value for 1 more. Its mean signed error is -2.0%, and its largest is 0.22 eV. Its differences between related molecules are 17% off, and 5 of the 5 that are clearly not zero have the right sign. The other methods' mean errors are PBE0-D3(BJ) 11.1% on 14, r²SCAN-D4 15.0% on 14, B2GP-PLYP-D3(BJ) 5.4% on 14, CCSD(T) 1.2% on 14.", "On 16 measured thresholds of dissociative ionisation (of halomethanes, three hydrides and three carbonyls), ωB97M-V is off by a mean of 0.25 eV (2.1%), which passes the limit of 3% that was set beforehand, as do its trends. It had no case like this one, so this counts as unchecked.", "Vertical affinities and the other thresholds have no check of their own."], "check_of_the_search": "120 of these molecules, of up to 25 atoms, were drawn at random and calculated again from other starts, with twice the search. Of 63 main-group ones, 59 kept their ionisation energies and adiabatic affinity within 0.05 eV (about 0.5% of an ionisation energy), and in 1 a value changed by over 0.2 eV or only one search found the ion. Of 57 with a transition metal, 54 kept their ionisation energies and adiabatic affinity within 0.05 eV (about 0.5% of an ionisation energy), and in none a value changed by over 0.2 eV or only one search found the ion.", "check_in_a_second_code": "Psi4 1.11 repeated ωB97M-V's single points for 56 small molecules drawn at random, from its own first guess and with no search for the electronic state. Of 99 adiabatic ionisation energies and affinities, 88 agree within 0.02 eV (about 0.2% of an ionisation energy, or 1% of an affinity), and 9 differ by over 0.1 eV. In 8 of those Psi4's total energies are the higher, as they would be if it stopped in a higher state. The median difference is 0.3 meV. ", "doubts": ["Some of these results are doubtful; see the notes after them."], "ionisation": {"vertical_ionisation_energy": {"eV": {"ωB97M-V": 8.13, "PBE0-D3(BJ)": 7.84, "r²SCAN-D4": 7.57, "B2GP-PLYP-D3(BJ)": 8.88}, "agreement": "They agree on its sign, and span 1.31 eV (16% of ωB97M-V's).", "of_which_eV": {"spin–orbit": 0.0}}, "adiabatic_ionisation_energy": {"eV": {"ωB97M-V": 7.74, "PBE0-D3(BJ)": 7.48, "r²SCAN-D4": 7.26, "B2GP-PLYP-D3(BJ)": 8.41}, "agreement": "They agree on its sign, and span 1.15 eV (15% of ωB97M-V's).", "of_which_eV": {"zero-point": 0.01, "spin–orbit": 0.0}}, "the_ion's_relaxation_from_the_neutral's_structure_in_ωB97M-V_eV": -0.4, "the_orbital_that_is_emptied_in_ωB97M-V": {"percent_on": {"Cu 3d": 53, "O 2p": 37, "C 2p": 6}, "rms_radius_Å": 1.6, "without_that_electron_it_is_a": "doublet"}}, "attachment": {"adiabatic_electron_affinity": {"eV": {"ωB97M-V": 0.3, "PBE0-D3(BJ)": 0.41, "r²SCAN-D4": 0.51, "B2GP-PLYP-D3(BJ)": 0.27}, "agreement": "They agree on its sign, and span 0.24 eV (80% of ωB97M-V's).", "of_which_eV": {"zero-point": 0.05, "spin–orbit": 0.0}}, "anion's_vertical_detachment_energy": {"eV": {"ωB97M-V": 0.7, "PBE0-D3(BJ)": 0.87, "r²SCAN-D4": 1.13, "B2GP-PLYP-D3(BJ)": 0.76}, "agreement": "They agree on its sign, and span 0.43 eV (61% of ωB97M-V's).", "of_which_eV": {"spin–orbit": 0.0}}, "the_extra_electron's_orbital_in_the_relaxed_anion_in_ωB97M-V": {"percent_on": {"Cu 4s": 77, "beyond the free atoms' filled and partly filled shells": 15}, "rms_radius_Å": 2.4, "without_that_electron_it_is_a": "singlet"}, "notes": ["At the neutral's structure, Cu(acac)⁻ isn't bound in these calculations, so no vertical affinity is given."]}, "breaking": {"a_threshold_is": "The least energy that an electron has to bring, for two parts at rest in their lowest forms. An ion can appear later than that, since no barrier or rate of breaking is calculated, and attachment happens only at the molecule's resonances, which aren't calculated either. A negative threshold means that the step gives out energy. To break a bond into neutrals or an ion pair, an electron usually has to excite the molecule first, which can take several eV more than the energy given. Only the breaks that are listed were calculated, and another, such as one within a ligand or the loss of H2 or HX, may need less.", "breaks": [{"parts": [{"species": "Cu", "name": "copper atom", "spins": {"Cu": "doublet", "Cu⁺": "singlet", "Cu⁻": "singlet"}, "in_ωB97M-V_eV": {"adiabatic ionisation energy": 7.7, "adiabatic electron affinity": 1.09}}, {"species": "acac", "name": "the neutral radical of the acetylacetonato ligand", "spins": {"acac": "doublet", "acac⁺": "singlet", "acac⁻": "singlet"}, "in_ωB97M-V_eV": {"adiabatic ionisation energy, to acac⁺ (rearranged)": 8.28, "adiabatic electron affinity": 2.71}, "notes": ["acac⁺ has 1 new O–C contact at a bonding distance (1.54 Å).", "In the search's def2-SVP, the lowest form with the neutral's bonds is a triplet 1.3 eV higher, which may not be a minimum."]}], "thresholds": [{"bond dissociation energy at 0 K": "Cu(acac) → Cu + acac", "eV": {"ωB97M-V": 3.41, "PBE0-D3(BJ)": 3.23, "r²SCAN-D4": 3.47, "B2GP-PLYP-D3(BJ)": 3.53}, "agreement": "They agree on its sign, and span 0.30 eV (9% of ωB97M-V's).", "of_which_eV": {"zero-point": -0.1, "spin–orbit": 0.0}}, {"dissociative ionisation": "e⁻ + Cu(acac) → Cu⁺ + acac + 2 e⁻", "eV": {"ωB97M-V": 11.11, "PBE0-D3(BJ)": 11.23, "r²SCAN-D4": 11.75, "B2GP-PLYP-D3(BJ)": 11.36}, "agreement": "They agree on its sign, and span 0.64 eV (6% of ωB97M-V's).", "of_which_eV": {"zero-point": -0.1, "spin–orbit": 0.0}, "dissociation_energy_of_Cu(acac)⁺_into_these_in_ωB97M-V_eV": 3.37}, {"dissociative ionisation": "e⁻ + Cu(acac) → Cu + acac⁺ (rearranged) + 2 e⁻", "eV": {"ωB97M-V": 11.69, "PBE0-D3(BJ)": 11.6, "r²SCAN-D4": 11.89, "B2GP-PLYP-D3(BJ)": 11.84}, "agreement": "They agree on its sign, and span 0.29 eV (2% of ωB97M-V's).", "of_which_eV": {"zero-point": -0.07, "spin–orbit": 0.0}, "dissociation_energy_of_Cu(acac)⁺_into_these_in_ωB97M-V_eV": 3.96}, {"dissociative attachment": "e⁻ + Cu(acac) → Cu⁻ + acac", "eV": {"ωB97M-V": 2.32, "PBE0-D3(BJ)": 2.14, "r²SCAN-D4": 2.23, "B2GP-PLYP-D3(BJ)": 2.46}, "agreement": "They agree on its sign, and span 0.32 eV (14% of ωB97M-V's).", "of_which_eV": {"zero-point": -0.1, "spin–orbit": 0.0}, "dissociation_energy_of_Cu(acac)⁻_into_these_in_ωB97M-V_eV": 2.62}, {"dissociative attachment": "e⁻ + Cu(acac) → Cu + acac⁻", "eV": {"ωB97M-V": 0.7, "PBE0-D3(BJ)": 0.55, "r²SCAN-D4": 0.76, "B2GP-PLYP-D3(BJ)": 0.72}, "agreement": "They agree on its sign, and span 0.21 eV (30% of ωB97M-V's).", "of_which_eV": {"zero-point": -0.09, "spin–orbit": 0.0}, "dissociation_energy_of_Cu(acac)⁻_into_these_in_ωB97M-V_eV": 0.99}, {"ion pair": "e⁻ + Cu(acac) → Cu⁺ + acac⁻ + e⁻", "eV": {"ωB97M-V": 8.4, "PBE0-D3(BJ)": 8.54, "r²SCAN-D4": 9.04, "B2GP-PLYP-D3(BJ)": 8.55}, "agreement": "They agree on its sign, and span 0.64 eV (8% of ωB97M-V's).", "of_which_eV": {"zero-point": -0.09, "spin–orbit": 0.0}}]}], "notes": ["In ωB97M-V the lowest dissociative ionisation here is e⁻ + Cu(acac) → Cu⁺ + acac + 2 e⁻, at 11.11 eV. It's the lowest in the other methods too.", "In ωB97M-V the lowest dissociative attachment here is e⁻ + Cu(acac) → Cu + acac⁻, at 0.70 eV. It's the lowest in the other methods too."]}, "structures": [{"species": "Cu(acac)", "spin": "singlet", "in_ωB97X-D3(BJ)": {"parts": [{"part": "Cu", "count": 1, "Hirshfeld_charge_e": 0.41}, {"part": "acac", "count": 1, "distances_Å": {"Cu–O": [1.914, 1.914]}, "Hirshfeld_charge_e": -0.41}], "angles_degrees": {"O–Cu–O": [112]}, "zero_point_energy_eV": 3.079, "atoms_Å": "Cu 0.000 0.000 0.000; C -3.612 -0.285 1.886; C -2.442 0.132 1.020; O -1.417 -0.622 1.126; C -2.596 1.283 0.207; C -1.698 1.913 -0.691; C -2.176 3.152 -1.418; O -0.503 1.566 -0.978; H -4.484 0.373 1.775; H -3.290 -0.291 2.939; H -3.895 -1.317 1.627; H -3.570 1.766 0.287; H -1.496 3.985 -1.184; H -3.204 3.434 -1.155; H -2.111 2.975 -2.503"}}, {"species": "Cu(acac)⁺", "spin": "doublet", "⟨S²⟩_in_ωB97M-V": 0.75, "spins_relaxed": ["doublet", "quartet"], "starts_relaxed": {"by the learned potential": 18, "by DFT": 3}, "in_ωB97X-D3(BJ)": {"parts": [{"part": "Cu", "count": 1, "Hirshfeld_charge_e": 0.86, "Hirshfeld_spin": 0.54}, {"part": "acac", "count": 1, "distances_Å": {"Cu–O": [1.807, 1.807]}, "Hirshfeld_charge_e": 0.14, "Hirshfeld_spin": 0.46}], "angles_degrees": {"O–Cu–O": [103]}, "zero_point_energy_eV": 3.087, "atoms_Å": "Cu 0.000 0.000 0.000; C -3.575 -0.329 1.919; C -2.508 0.204 1.011; O -1.409 -0.481 1.023; C -2.723 1.350 0.231; C -1.793 1.930 -0.644; C -2.129 3.161 -1.430; O -0.598 1.477 -0.851; H -4.491 0.270 1.865; H -3.193 -0.334 2.952; H -3.793 -1.372 1.643; H -3.696 1.832 0.313; H -1.415 3.957 -1.167; H -3.152 3.502 -1.235; H -2.003 2.947 -2.502"}}, {"species": "Cu(acac)⁻", "spin": "doublet", "⟨S²⟩_in_ωB97M-V": 0.75, "starts_relaxed": {"by the learned potential": 14, "by DFT": 2}, "in_ωB97X-D3(BJ)": {"parts": [{"part": "Cu", "count": 1, "Hirshfeld_charge_e": -0.31, "Hirshfeld_spin": 0.92}, {"part": "acac", "count": 1, "distances_Å": {"Cu–O": [2.105, 2.114]}, "Hirshfeld_charge_e": -0.69, "Hirshfeld_spin": 0.07}], "angles_degrees": {"O–Cu–O": [90]}, "zero_point_energy_eV": 3.029, "atoms_Å": "Cu 0.000 0.000 0.000; C -3.611 1.631 -1.931; C -2.725 0.830 -0.977; O -1.490 0.968 -1.146; C -3.373 0.021 -0.009; C -2.736 -0.794 0.960; C -3.633 -1.585 1.912; O -1.503 -0.945 1.132; H -3.365 2.700 -1.830; H -4.686 1.486 -1.746; H -3.376 1.336 -2.966; H -4.466 0.027 -0.011; H -3.397 -1.292 2.947; H -4.706 -1.428 1.725; H -3.398 -2.656 1.813"}}], "notes_on_the_results": {"doubts": ["The double hybrid lies 0.75 eV outside the other functionals' range for the vertical ionisation energy (and over 0.6 eV for the adiabatic ionisation energy). Either side may be wrong, as where one determinant describes a species badly."]}, "run_times": ["ωB97X-D3(BJ) relaxations of a neutral species, with its vibrations, and its single points in four functionals and with spin–orbit coupling, and its ions at that structure, its Hartree–Fock orbitals and its dipole in small fields, in PySCF, 2 runs (14 to 15 atoms): 653 to 777 s each on 8 vCPUs (AMD EPYC, Intel Xeon).", "search over the ions' shapes, conformers and spins, with the learned potential OrbMol-v2, 2 runs (14 to 15 atoms): 40 to 151 s each on 4 vCPUs (AMD EPYC).", "ωB97X-D3(BJ) relaxations of a cation, with its vibrations, and its single points in four functionals and with spin–orbit coupling, in PySCF, 2 runs (14 to 15 atoms): 431 to 1,081 s each on 8 vCPUs (AMD EPYC).", "ωB97X-D3(BJ) relaxations of an anion, with its vibrations, and its single points in four functionals and with spin–orbit coupling, in PySCF, 2 runs (14 to 15 atoms): 517 to 1,000 s each on 8 vCPUs (AMD EPYC, Intel Xeon).", "ωB97X-D3(BJ) relaxations of a neutral species, with its vibrations, and its single points in four functionals and with spin–orbit coupling, and its ions at that structure, its Hartree–Fock orbitals and its dipole in small fields, in PySCF (1 atoms): 34 s on 4 vCPUs (AMD EPYC).", "ωB97X-D3(BJ) relaxations of a cation, with its vibrations, and its single points in four functionals and with spin–orbit coupling, in PySCF (1 atoms): 14 s on 4 vCPUs (AMD EPYC).", "ωB97X-D3(BJ) relaxations of an anion, with its vibrations, and its single points in four functionals and with spin–orbit coupling, in PySCF (1 atoms): 33 s on 4 vCPUs (AMD EPYC)."]}